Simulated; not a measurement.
{"formula": "SmPd2Al3", "space_group": "P6/mmm", "property": "sound speeds, the Debye temperature, and rough estimates of the thermal conductivity", "method": {"name": "Christoffel's equation for sound, starting from the crystal as relaxed in revTPSS", "program": "VASP 6.6.1", "run_in": "revTPSS", "by_quantity": ["Debye temperature, longitudinal speed of sound, transverse speed of sound: revTPSS, from the elastic constants"], "in_general": "The elastic constants, from strained cells in the ground state's own method, give the speeds and the Debye temperature. Cahill's model gives the conductivity of a glass, and Slack's formula a rough one for the crystal, with no scattering calculated and the anharmonicity guessed from Poisson's ratio. In our test on 51 measured crystals, with r²SCAN's elastic constants, Slack's was typically off by a factor of 2.6, either way. The ground state's own program gives the stresses. Our own scripts fit the elastic constants to them, and apply the published formulas.", "caveats": ["Our PAW files hold the 4f electrons of Sm in the core, as those of a trivalent ion, so its 4f moments and levels are left out unless a method treats that shell by name."]}, "values": {"longitudinal_sound_speed_of_a_polycrystal_in_km/s": 5.52, "shear_sound_speed_of_a_polycrystal_in_km/s": 3.12, "Debye_mean_of_the_sound_speeds_in_km/s": 3.47, "highest_sound_speed_in_any_direction_in_km/s": 6.01, "lowest_sound_speed_in_any_direction_in_km/s": 2.99, "acoustic_impedance_of_a_polycrystal_in_MRayl": 38.6, "Debye_temperature_from_the_elastic_constants_in_K": 397, "least_lattice_thermal_conductivity_at_300_K_by_Cahill's_model_in_W/(m_K)": 0.87, "lattice_thermal_conductivity_at_300_K_by_Slack's_formula_in_W/(m_K)": null}, "structure": {"cell": {"a": 5.377, "c": 4.214}, "sites": [["Sm", "1a", 0, 0, 0], ["Pd", "2c", "1/3", "2/3", 0], ["Al", "3g", 0.5, 0, 0.5]], "relaxed_in": "revTPSS", "starting_structure": "a measured one from the Crystallography Open Database"}, "notes_on_the_results": {"notes": ["Sound, from the elastic constants by VASP's revTPSS: in a polycrystal 5.52 km/s lengthwise and 3.12 in shear, from a bulk modulus of 122 GPa, a shear modulus of 68.2 GPa and a density of 6.99 g/cm³. Its acoustic impedance is 38.6 MRayl.", "The three waves' speeds in km/s are 5.34, 3.15 and 2.99 along a; 6.01, 3.15 and 3.15 along c. Over all directions they range from 2.99 to 6.01.", "Debye temperature: 397 K, from a mean speed of 3.47 km/s, which is over the single crystal's directions and weights the slowest waves most.", "Cahill's model gives 0.87 W/(m K) at 300 K for the conductivity that its lattice would have as a glass, which is roughly the least that it could have.", "In revTPSS it is a metal, whose electrons carry and scatter heat, so Slack's estimate is left out."]}, "run_times": {"this_calculation": ["The learned potential PET-OMat, finite-difference Hessian to precondition DFT's relaxation, 4 runs (6 atoms): 1 to 9 s each on 4 vCPUs (AMD EPYC), summing to 19 s.", "VASP, revTPSS relaxation in a fixed cell for the elastic constants, 2 runs (6 atoms, 2,704 k-points, 1 step): 1.9 to 2.2 min each on 16 vCPUs.", "VASP, revTPSS relaxation in a fixed cell for the elastic constants, 2 runs (6 atoms, 2,704 k-points, 2 steps): 11 to 12 min each on 32 vCPUs.", "Together these used 13 vCPU-hours."]}}